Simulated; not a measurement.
{"formula": "Li3Ce2NpS6", "space_group": "C2/m", "property": "Mössbauer parameters", "of": {"nucleus": "237Np"}, "method": {"name": "r²SCAN", "program": "dft", "known_error": "In our tests its isomer shifts missed 6 measured ones by 6 mm/s on average, of a range of 92."}, "notes": ["The parameters are for atoms at rest. They are calculated with harder PAW data than usual. Velocities are for the γ ray of 59.54 keV. The coupling is eQVzz, for the ground level's tabulated quadrupole moment Q of +3886 mb (Stone, IAEA, INDC(NDS)-0833, 2021).", "The isomer shift is against NpAl₂, from the density at the nucleus by a straight line that is fitted to the measured shifts of 6 sites. So few sites, of which only one is in a metal, make the known error itself unsure. The one of Np(VI) was missed by 16 mm/s when it was left out of the fit. We haven't compared this nucleus's calculated couplings with measured ones.", "Spin–orbit coupling is left out, which can move the gradients at and beside Ce and Np. In our tests it moved some heavy elements' by next to nothing, and Bi's in Bi₂Se₃ by over half.", "The gradients are those of the magnetic state, whose order, uneven filling of the orbitals or slight distortion can give a site a gradient or an asymmetry that the structure's symmetry forbids.", "The remaining notes are on the crystal's structure and ground state.", "r²SCAN leaves the 4f electron of trivalent Ce at the Fermi level, which can make an insulator a metal. A partly filled 4f shell has several states in r²SCAN, and a calculation can end in one that is up to 0.1 eV per atom above the lowest.", "A partly filled 5f shell has several states in r²SCAN, and a calculation can end in one that is up to 0.1 eV per atom above the lowest, with another gap and another ranking of the magnetic orders.", "The ground state's moments on neptunium are the spins alone, without the orbital moments that spin–orbit coupling brings. The real moments on neptunium, and their order, may be quite different, or they may vanish.", "r²SCAN puts the filled 5f levels of neptunium too high and the empty ones too low, so the real gap may be much wider than r²SCAN's.", "r²SCAN can choose the wrong magnetic order, or give one to a crystal that really has none."], "structure": {"cell": {"a": 7.068, "b": 12.244, "c": 6.619, "beta": 110.8}, "sites": [["Li", "2a", 0, 0, 0], ["Li", "4g", 0, 0.3384, 0], ["Ce", "4h", 0, 0.1671, 0.5], ["Np", "2d", 0, 0.5, 0.5], ["S", "4i", 0.2553, 0, 0.7543], ["S", "8j", 0.2493, 0.3356, 0.755]], "relaxed_in": "r²SCAN", "starting_structure": "a calculated one from the Alexandria database"}, "values": {"sites": {"Np": {"isomer_shift_mm_per_s": 20, "quadrupole_coupling_mm_per_s": null}}}, "ground_state": {"method": "r²SCAN", "program": "dft", "energy_above_hull_meV_per_atom": 35, "magnetic_order": "antiferromagnetic"}, "notes_on_the_results": {"notes": ["At Np the calculation gives a quadrupole coupling eQVzz of +22.14 mm/s, from Vzz = +11.3 at 55° to its shortest bond (to S) and η = 0.04, with Vzz in 10²¹ V/m².", "No quadrupole coupling is given as a value, since the f shell may be partly filled, and this calculation can't be relied on for which of its orbitals are filled.", "No hyperfine field is given, since at Np it usually comes mostly from the 5f electrons' orbital moment, which needs spin–orbit coupling."]}, "run_times": {"this_property": ["r²SCAN single point with electric field gradients (24 atoms, 90 k-points, spin-polarised, 800 eV cutoff): 12 min on 16 vCPUs (Intel Xeon)."]}}